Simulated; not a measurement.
{"formula": "K2Nb3Br9", "space_group": "C2/m", "property": "orbital make-up of the electronic states", "method": {"name": "r²SCAN+rVV10, with Löwdin's projections of the states", "program": "our DFT code", "known_error": "In our tests on 61 crystals, our DFT code and VASP agreed within 0.05 eV on a centre and 1 point on a share nine times in ten, but another choice of orbitals often changes a share by 10 to 60% of itself, and typically moves a centre by 0.1 eV, or by 0.3 for an early metal's d and 0.7 for a metal's p."}, "notes": ["Our DFT code projects the states on free atoms' orbitals, made orthogonal by Löwdin's method, and our own script averages over energy, so counts and shares are approximate.", "A shell's centre is the mean energy of the middle 80% of its filled states, over all its element's atoms, and its marks are the means around their 10% and 90% points. Its count includes its share of the bonds, so a formally empty shell has one too.", "Energies are from the valence-band top, and states are counted down to −17 eV. A shell may have gaps between its marks, so its centre is a mean and needn't be a level. Weight in a distant band can pull a mark far out, and the centre too.", "The shares of the highest filled and the lowest empty state are means over any states that are degenerate with them. Those within 0.3 eV can differ, since a flatter band nearby can outweigh that state.", "The rest of the states lies in shells that aren't named, such as most elements' outer s, or in no orbital, as between the atoms. Most metals' empty p shells aren't projected on, so their neighbours' counts and shares take in part of that weight.", "These states are calculated without spin–orbit coupling, which would split Br 4p.", "The remaining notes are on the crystal's structure and ground state.", "The gap of a halide in r²SCAN+rVV10 is typically 25 to 35% too narrow, by our tests."], "values": {"filled_shells": {"K 3p": {"electrons_per_atom": 6.0, "centre_eV": -13.64, "lower_mark_eV": -13.8, "upper_mark_eV": -13.5}, "Nb 4d": {"electrons_per_atom": 4.0, "centre_eV": -2.78, "lower_mark_eV": null, "upper_mark_eV": -0.8}, "Br 4p": {"electrons_per_atom": 5.4, "centre_eV": -3.5, "lower_mark_eV": -5.3, "upper_mark_eV": -1.8}}, "shares_within_0.3_eV_of_the_valence_band_top_percent": {"Nb 4d": 61, "Br 4p": 35, "the rest": 4}, "shares_within_0.3_eV_of_the_conduction_band_bottom_percent": {"Nb 4d": 78, "Br 4p": 18, "the rest": 4}, "shares_of_the_highest_filled_state_percent": {"Nb 4d": 60, "Br 4p": 36, "the rest": 4}, "shares_of_the_lowest_empty_state_percent": {"Nb 4d": 73, "Br 4p": 21, "the rest": 5}}, "structure": {"cell": {"a": 10.694, "b": 16.894, "c": 9.937, "beta": 115.86}, "sites": [["K", "8j", 0.0989, 0.1598, 0.3252], ["Nb", "4i", 0.3886, 0, 0.1297], ["Nb", "8j", 0.1319, 0.4127, 0.1381], ["Br", "4g", 0, 0.2852, 0], ["Br", "4i", 0.173, 0, 0.662], ["Br", "4i", 0.2381, 0, 0.2995], ["Br", "8j", 0.0265, 0.3929, 0.3266], ["Br", "8j", 0.1901, 0.2065, 0.6742], ["Br", "8j", 0.2028, 0.1083, 0.99]], "relaxed_in": "r²SCAN+rVV10", "starting_structure": "a calculated one from the Materials Project"}, "ground_state": {"method": "r²SCAN+rVV10", "program": "our DFT code", "energy_above_hull_meV_per_atom": 0, "magnetic_order": "none"}, "notes_on_the_results": {"notes": ["Part of Nb 4d lies far down, among the s bands, which pull its lower mark down to −7.3 eV, so that isn't given as a value.", "The highest energy at which K 3p holds most of the states is −13.48 eV, and the next band begins 7.25 eV above that."]}, "run_times": {"this_property": ["Our DFT code, r²SCAN+rVV10 single point with density of states (28 atoms, 3×3×3 k-mesh, 7×7×7 k-mesh for the density of states): 1.7 min on 16 vCPUs (AMD EPYC)."]}}